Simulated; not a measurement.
{"formula": "MgNiSnO4", "space_group": "Imma", "property": "phonon spectrum", "method": {"name": "harmonic phonons by finite displacements in r²SCAN+U", "program": "The DFT code for the forces and phonopy 4.13 for the interpolation, with our own scripts for the force constants and sums", "known_error": "In our tests of r²SCAN on magnetic insulators, mostly with a U, the highest optical frequency at Γ, without any longitudinal shift, was typically 1% from the measured one and at worst 35% (17 crystals), and the entropy, which lacks the spins' part, up to 22% too low (4)."}, "notes": ["The force constants are from frozen waves at 5 distinct wavevectors, on a superlattice that is at least 12 Å across.", "The LO–TO splitting is from Born charges and ε∞ found by perturbation theory with PBEsol+U, on the crystal as relaxed in PBEsol+U, with a U of 6.2 eV on Ni, so the longitudinal modes and the highest frequency are less sure than the rest.", "The optical frequencies at Γ are without the shift of the longitudinal modes.", "The sums over the modes are given whether or not the crystal survives to each temperature, and leave out anharmonicity, thermal expansion and the spins' part.", "An instability between the calculated wavevectors could be missed, as could a weak one to a uniform strain.", "The Debye temperature is that of a Debye spectrum with the same mean frequency, and can lie far from the usual one, which rests on the sound waves.", "The dispersion's lines are in the reciprocal axes of the conventional cell, and run from Γ up to the wave that doubles the primitive cell. A point with * is interpolated, which is least sure for the lowest branches, and can make a real mode imaginary. At ζ = 0 the longitudinal modes have their shift for that direction.", "Wavevectors q are in the reciprocal axes of the conventional cell.", "The values leave out spin–orbit coupling.", "The remaining notes are on the crystal's structure and ground state.", "In our tests on oxides of divalent Mn or Ni, the gap in r²SCAN with a U was mostly too narrow, by up to 1.8 eV.", "r²SCAN+U can choose the wrong magnetic order, or give one to a crystal that really has none."], "values": {"has_imaginary_modes": false, "highest_frequency_cm-1": 687, "optical_frequencies_at_gamma_cm-1": [121, 125, 141, 189, 206, 217, 218, 224, 252, 258, 273, 296, 334, 337, 342, 344, 359, 366, 379, 382, 385, 386, 397, 402, 426, 464, 480, 481, 484, 517, 520, 536, 541, 553, 585, 601, 619, 636, 657], "highest_longitudinal_frequency_at_gamma_cm-1": 687, "frequencies_at_zone_boundary_cm-1": {"q = (1/2, 0, 1/2)": [79, 87, 114, 150, 158, 159, 165, 186, 198, 219, 251, 262, 283, 284, 313, 318, 323, 326, 343, 344, 356, 378, 381, 408, 412, 419, 424, 456, 475, 477, 500, 503, 517, 520, 550, 554, 571, 600, 609, 612, 665, 673], "q = (0, 1/2, 1/2)": [90, 96, 115, 120, 130, 184, 198, 204, 215, 217, 236, 263, 283, 293, 304, 306, 317, 321, 323, 343, 354, 356, 373, 402, 430, 441, 443, 446, 483, 483, 488, 488, 531, 538, 541, 543, 560, 587, 640, 640, 645, 666], "q = (0, 0, 1)": [110, 115, 120, 149, 159, 170, 176, 206, 207, 234, 235, 275, 281, 285, 289, 290, 314, 318, 323, 338, 377, 381, 392, 404, 411, 419, 441, 455, 480, 488, 494, 503, 534, 543, 545, 545, 593, 603, 607, 624, 633, 671], "q = (1/2, 1/2, 0)": [112, 112, 126, 126, 180, 180, 191, 191, 214, 214, 250, 250, 276, 276, 294, 294, 337, 337, 342, 342, 364, 364, 387, 387, 411, 411, 457, 457, 468, 468, 510, 510, 528, 528, 563, 563, 585, 585, 618, 618, 653, 653]}, "dispersion_cm-1": {"(ζ, 0, 0)": {"ζ = 0": [0, 0, 0, 121, 125, 143, 189, 206, 217, 218, 228, 252, 258, 273, 296, 337, 342, 344, 350, 366, 379, 382, 385, 386, 397, 402, 426, 428, 464, 480, 481, 484, 517, 520, 536, 541, 585, 601, 619, 636, 656, 657], "ζ = 1/2*": [75, 101, 133, 134, 141, 170, 177, 177, 187, 227, 249, 259, 281, 298, 301, 302, 328, 329, 342, 360, 362, 368, 397, 399, 413, 422, 423, 455, 458, 478, 491, 513, 516, 533, 539, 557, 584, 596, 611, 632, 645, 669], "ζ = 1": [110, 115, 120, 149, 159, 170, 176, 206, 207, 234, 235, 275, 281, 285, 289, 290, 314, 318, 323, 338, 377, 381, 392, 404, 411, 419, 441, 455, 480, 488, 494, 503, 534, 543, 545, 545, 593, 603, 607, 624, 633, 671]}, "(0, ζ, 0)": {"ζ = 0": [0, 0, 0, 121, 126, 141, 190, 206, 217, 218, 224, 252, 258, 273, 296, 334, 337, 342, 346, 359, 366, 379, 382, 385, 386, 397, 402, 464, 480, 481, 484, 517, 520, 536, 541, 553, 584, 585, 619, 636, 646, 657], "ζ = 1/2*": [86, 108, 116, 135, 135, 182, 184, 203, 206, 230, 232, 264, 273, 287, 304, 309, 319, 321, 334, 343, 352, 361, 384, 391, 414, 430, 456, 458, 463, 480, 487, 500, 530, 539, 542, 547, 589, 602, 627, 629, 650, 651], "ζ = 1": [110, 115, 120, 149, 159, 170, 176, 206, 207, 234, 235, 275, 281, 285, 289, 290, 314, 318, 323, 338, 377, 381, 392, 404, 411, 419, 441, 455, 480, 488, 494, 503, 534, 543, 545, 545, 593, 603, 607, 624, 633, 671]}, "(0, 0, ζ)": {"ζ = 0": [0, 0, 0, 121, 125, 141, 189, 206, 218, 218, 224, 252, 258, 273, 296, 334, 342, 344, 344, 359, 366, 379, 382, 386, 397, 402, 426, 460, 464, 480, 484, 491, 517, 520, 536, 541, 553, 601, 619, 626, 657, 688], "ζ = 1/2*": [71, 76, 115, 134, 136, 138, 189, 193, 214, 232, 236, 242, 278, 289, 291, 320, 328, 328, 338, 346, 370, 382, 385, 392, 406, 415, 430, 461, 475, 487, 487, 504, 511, 533, 535, 550, 558, 595, 618, 627, 655, 679], "ζ = 1": [110, 115, 120, 149, 159, 170, 176, 206, 207, 234, 235, 275, 281, 285, 289, 290, 314, 318, 323, 338, 377, 381, 392, 404, 411, 419, 441, 455, 480, 488, 494, 503, 534, 543, 545, 545, 593, 603, 607, 624, 633, 671]}}, "density_of_states": {"bin_width_cm-1": 40, "percent_of_modes": [0, 1, 4, 8, 6, 6, 6, 9, 9, 8, 7, 6, 8, 8, 5, 5, 5, 0]}, "mean_frequency_cm-1": 372, "mean_frequency_by_element_cm-1": {"Mg": 335, "Ni": 229, "Sn": 215, "O": 457}, "debye_temperature_of_the_mean_frequency_K": 714, "widest_gap_cm-1": 0, "zero_point_energy_meV_per_atom": 69.2, "vibrational_free_energy_meV_per_atom": {"50 K": 69, "100 K": 68, "200 K": 61, "298 K": 47, "600 K": -31, "1000 K": -190}, "vibrational_entropy_J_per_K_mol_atoms": {"50 K": 0.7, "100 K": 3.2, "200 K": 10.2, "298 K": 16.9, "600 K": 31.8, "1000 K": 43.9}, "isochoric_heat_capacity_J_per_K_mol_atoms": {"50 K": 1.8, "100 K": 6.2, "200 K": 14.4, "298 K": 18.8, "600 K": 23.1, "1000 K": 24.3}, "isochoric_specific_heat_at_298_K_J_per_g_K": 0.496, "mean_on_site_force_constant_N_per_m": {"Mg": 179, "Ni": 209, "Sn": 450, "O": 213}, "rms_displacement_along_one_axis_at_298_K_Å": {"Mg": 0.072, "Ni": 0.066, "Sn": 0.059, "O": 0.072}, "rms_displacement_along_one_axis_at_0_K_Å": {"Mg": 0.049, "Ni": 0.038, "Sn": 0.03, "O": 0.052}, "rms_displacement_by_axis_at_298_K_Å": {"Mg": {"a": 0.071, "b": 0.073, "c": 0.072}, "Ni": {"a": 0.066, "b": 0.067, "c": 0.065}, "Sn": {"a": 0.064, "b": 0.052, "c": 0.059}, "O": {"a": 0.073, "b": 0.07, "c": 0.072}}}, "structure": {"cell": {"a": 6.034, "b": 6.218, "c": 8.562}, "sites": [["Mg", "4e", 0, 0.25, 0.6344], ["Ni", "4c", 0.25, 0.25, 0.25], ["Sn", "4a", 0, 0, 0], ["O", "8h", 0, 0.0173, 0.2369], ["O", "8i", 0.2327, 0.25, 0.0035]], "relaxed_in": "r²SCAN+U (U = 2.4 eV on Ni)", "starting_structure": "a calculated one from the Alexandria database"}, "ground_state": {"method": "r²SCAN+U", "program": "dft", "energy_above_hull_meV_per_atom": 12, "magnetic_order": "antiferromagnetic"}, "notes_on_the_results": {"notes": ["The zone's boundary is listed only where a wave doubles the cell. The softest mode there has 60% of its kinetic energy on Sn, 21% on O and 14% on Ni.", "The spectrum has no gap wider than 6 cm⁻¹.", "The forces are those of its calculated antiferromagnetic order at 0 K."]}, "run_times": {"this_property": ["r²SCAN+U single point, 65 runs (spin-polarised): from 19 s (28 atoms, 96 k-points) to 84 s (56 atoms, 48 k-points) on 16 vCPUs (AMD EPYC), summing to 56 min.", "PBEsol+U single point (28 atoms, 36 k-points, spin-polarised): 22 s on 4 vCPUs (AMD EPYC).", "PBEsol+U single point (28 atoms, 120 k-points, spin-polarised): 12 s on 16 vCPUs (AMD EPYC).", "PBEsol+U relaxation (28 atoms, 36 k-points, spin-polarised, 5 steps): 12 s on 16 vCPUs (AMD EPYC).", "PBEsol+U single point with band energies, 2 runs (28 atoms, 120 k-points, spin-polarised): 12 s (bands at 4 k-points) and 26 s (bands at 72 k-points) on 16 vCPUs (AMD EPYC).", "PBEsol+U DFPT permittivity and Born charges with their ground state (28 atoms, 54 k-points, further k-points of its own for the field's response, spin-polarised): 65 s on 16 vCPUs (AMD EPYC).", "phonopy, phonon spectrum and thermal properties from given force constants (14 atoms): 6 s on 4 vCPUs (AMD EPYC).", "phonopy, phonon density of states from given force constants (14 atoms): 4 s on 4 vCPUs (AMD EPYC).", "phonopy, phonon dispersion from given force constants (14 atoms): 2 s on 4 vCPUs (AMD EPYC).", "Together these used 16 vCPU-hours."]}}